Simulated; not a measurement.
{"formula": "LaPd2GaGe", "space_group": "P4/nmm", "property": "optical response and colour of a metal", "method": {"name": "r²SCAN", "program": "dft", "known_error": "In our tests on 21 metals, its reflectance near 633 nm missed the measured one by 4 percentage points in the median, but by 19 to 28 in copper, TiN and AuAl₂, and in an earlier test by 38 in VN."}, "notes": ["The spectrum is that of independent particles, without local fields or spin–orbit coupling. The free electrons' damping isn't calculated, but taken as 0.1 eV. The transitions between bands are smeared by 0.1 eV, and their lifetimes, which would smooth peaks and dips, are left out.", "A reflectance is a flat surface's at normal incidence, and the colour is that of its mirror reflection in daylight. They and ε are means over polarisations. The film is free-standing and has that mean ε, and the sunlight is AM1.5G. The sphere is far smaller than the wavelength, and a value for a range is a mean over photon energy. The dip is the lowest clear local minimum from 390 to 750 nm, and its place is only rough.", "r²SCAN misplaces the f levels of La, so the transitions from or to them are unreliable.", "The lowest plasmon is taken as the first energy at which ε₁ rises through zero with an ε₂ under 2, or under 5 if that zero is sharp. The strongest peak of energy loss can lie far higher. Over 8 eV ε₁ often grazes zero, so the plasmon can be many eV wide, and another zero could have counted. Its energy hasn't been tested against measurement."], "values": {"unscreened_plasma_energy_of_free_electrons_eV": 4.72, "least_unscreened_plasma_energy_over_polarisations_eV": 4.04, "polarisation_of_plasmon_and_onset": "across c", "lowest_plasmon_eV": 12.81, "interband_onset_eV": null, "reflectance_percent": {"450 nm": 42, "550 nm": 51, "633 nm": 56, "650 nm": 57}, "permittivity_at_633_nm": {"ε1": -4.1, "ε2": 12}, "dip_in_reflectance": {"wavelength_nm": 400, "reflectance_percent": 33}, "interband_ε2": {"0.5 eV": 80, "0.75 eV": 39, "1 eV": 21, "1.25 eV": 17, "1.5 eV": 14, "2 eV": 12, "3 eV": 6.6, "5 eV": 7.4}, "plasmonic_quality_−ε1/ε2_at_633_nm": 0.35, "colour_CIELAB": {"L*": 77, "a*": 2, "b*": 9, "C*": 10}, "sunlight_absorbed_by_an_opaque_piece_percent": 38, "daylight_through_a_10_nm_film_percent": 38, "width_of_hyperbolic_range_eV": 0.0, "absorption_of_a_small_sphere_in_water_um2_per_um3": {"400 to 700 nm": 27, "700 to 1350 nm": 6.5}, "mean_interband_ε2_from_800_to_2500_nm": 29}, "structure": {"origin_choice": 2, "cell": {"a": 4.364, "c": 10.234}, "sites": [["La", "2c", 0.25, 0.25, 0.2484], ["Pd", "2a", 0.75, 0.25, 0], ["Pd", "2c", 0.25, 0.25, 0.6291], ["Ga", "2b", 0.75, 0.25, 0.5], ["Ge", "2c", 0.25, 0.25, 0.8716]], "relaxed_in": "r²SCAN", "starting_structure": "a guess, made by putting other elements into another crystal's structure, and relaxing or resizing it with learned potentials"}, "ground_state": {"method": "r²SCAN", "program": "dft", "energy_above_hull_meV_per_atom": 0, "magnetic_order": "none"}, "notes_on_the_results": {"notes": ["The free electrons' plasma energy is 4.72 eV (5.0 across c and 4.0 along c). The plasmon is given for light polarised across c, where the crystal conducts best. That polarisation's ε₁ first rises through zero at 3.09 eV, but with an ε₂ of 6.5 that is too damped to count as a plasmon. The lowest zero that is sharp, or has little loss, is the plasmon at 12.81 eV.", "Up to 8 eV, the mean ε₂ of the transitions between bands has a local peak of 9.0 at 4.1 eV. For light polarised across c, the ε₂ of the transitions between bands is already over 1 at 0.3 eV, the lowest energy that is looked at, so no onset is given. A clear window, in which it stays under 1 just above the plasmon, is looked for only where the plasmon lies under 5 eV.", "At 633 nm, by axis, ε is −2.7 + 14i across c and −7.0 + 7.1i along c. Depending on the polarisation, it reflects 52% across c and 64% along c, a contrast of 11 points by the unrounded values.", "The absorption of a small sphere of it in water has no strong, clear peak between 0.5 and 5 eV, but rises to 63 μm² per μm³ by 5 eV. The sphere's plasmon needs ε₁ near −3.5 and a small ε₂.", "From 5.31 eV to 6.19 eV, ε₁ is negative for one polarisation and positive for another, and that is the widest of several such stretches. But to count as hyperbolic it has to be larger in size than ε₂ in both, and no such range is 0.05 eV wide. Within that stretch it comes nearest at 5.76 eV, where ε is 1.1 + 5.8i across c and −1.9 + 6.6i along c."]}, "run_times": {"this_property": ["r²SCAN single point with independent-particle optics (10 atoms, 294 k-points, 147-point k-mesh for the optics, 179 bands, k·p interpolation between the k-points): 1.7 min on 4 vCPUs (AMD EPYC)."]}}